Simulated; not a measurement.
{"formula": "BaTiIrO6", "space_group": "P312", "property": "band gap and magnetic moments under pressure", "method": {"name": "r²SCAN, from cells of slightly less and more volume with the shape and atoms relaxed, at 0 K", "program": "dft", "known_error": "In our tests of r²SCAN on nine mostly stiff crystals without moments, the gap's dE/d ln V was on average 1.0 eV from the measured one and its dE/dP 7 meV per GPa, though a soft crystal's error per GPa can be many times that, and those tests say nothing of a magnet's slopes."}, "notes": ["The slopes leave out spin–orbit coupling, which can change them.", "The remaining notes are on the crystal's structure and ground state.", "With spin–orbit coupling a gap in r²SCAN is usually too narrow, so it needn't be nearer the real one than the gap without.", "The magnetic orders were compared without spin–orbit coupling, which is strong on Ir, and can change which is lowest.", "r²SCAN can choose the wrong magnetic order, or give one to a crystal that really has none."], "caution": "Some of these results are doubtful; see the notes after them.", "structure": {"cell": {"a": 5.192, "c": 5.76}, "sites": [["Ba", "1a", 0, 0, 0], ["Ti", "1d", "1/3", "2/3", 0.5], ["Ir", "1f", "2/3", "1/3", 0.5], ["O", "6l", 0.3868, 0.0052, 0.6881]], "relaxed_in": "r²SCAN", "starting_structure": "a calculated one from the Alexandria database"}, "values": {"gap_slope_with_pressure_meV_per_GPa": -1.9, "gap_slope_with_log_volume_eV": 0.17, "least_direct_gap_slope_with_log_volume_eV": 0.05, "log_moment_slope_with_log_volume": 0.03, "hydrostatic_bulk_modulus_GPa": 92.7}, "ground_state": {"method": "r²SCAN", "program": "dft", "energy_above_hull_meV_per_atom": 35, "band_gap_eV": 0.83, "band_gap_with_spin_orbit_eV": 0.66, "magnetic_order": "antiferromagnetic", "kind_of_order_is_decided_in_this_method": false}, "notes_on_the_results": {"notes": ["With 2% less and more volume (steps of 0.02 in ln V), and the shape and atoms relaxed, in the same magnetic order, the pressure changes by +1.94 and −1.77 GPa, which is a bulk modulus of 92.7 GPa. Each 1% of volume changes a by 0.20% and c by 0.61%.", "The r²SCAN gap changes by −5 meV when squeezed and by +2 meV when stretched, so dE/d ln V is 0.17 eV and dE/dP is −1.9 meV per GPa. The two sides differ, so that slope is rough.", "The least direct gap changes by −2 meV when squeezed and by 0 meV when stretched, so its dE/d ln V is 0.05 eV and its dE/dP is −0.5 meV per GPa. The two sides differ, so that slope is rough.", "The integral of the spin density's size, which is 0.33 μB per atom, changes by −0.06% when squeezed and by +0.05% when stretched, so d ln m/d ln V is 0.03.", "A slope of under 1 eV in the volume is within the method's error, so even its sign is unsure.", "The remaining notes are on the crystal's structure and ground state.", "The magnetic order is undecided, since the states that were compared may fill their orbitals differently.", "Without a U, the gap in r²SCAN of a compound with moments on an open d shell can be several times too narrow."]}, "run_times": {"this_property": ["r²SCAN relaxation in a fixed cell, 7 runs (18 atoms, 150 k-points, spin-polarised): from 33 s (3 steps) to 55 s (5 steps) on 16 vCPUs (AMD EPYC), summing to 5.2 min.", "r²SCAN single point with band energies, 3 runs (18 atoms, 150 k-points, spin-polarised): from 28 s (bands at 49 k-points) to 32 s (bands at 59 k-points) on 16 vCPUs (AMD EPYC), summing to 90 s.", "Together these used 1.8 vCPU-hours."]}}